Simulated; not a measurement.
{"formula": "NiAu8", "space_group": "I4/mmm", "property": "magnetic moments under pressure", "method": {"name": "r²SCAN, from cells of slightly less and more volume with the shape and atoms relaxed, at 0 K", "program": "dft", "known_error": "In our tests of r²SCAN on three strongly magnetic metals, the net moment's fall with pressure was within 12% of the measured one in two of them, but three times too small in YFe₂, and in 29 crystals whose d ln m/d ln V was 1 or more, another meta-GGA found no magnetic order in half, and typically differed by a factor of two in the rest."}, "notes": ["The values leave out spin–orbit coupling."], "caution": "The crystal's structure or ground state is in some doubt; see the notes after the results.", "values": {"log_moment_slope_with_log_volume": null, "hydrostatic_bulk_modulus_GPa": 155}, "structure": {"cell": {"a": 8.756, "c": 3.943}, "sites": [["Ni", "2a", 0, 0, 0], ["Au", "8h", 0.3394, 0.3394, 0], ["Au", "8i", 0.3287, 0, 0]], "relaxed_in": "r²SCAN", "starting_structure": "a calculated one from the Open Quantum Materials Database"}, "ground_state": {"method": "r²SCAN", "program": "dft", "energy_above_hull_meV_per_atom": 46, "magnetic_order": "antiferromagnetic", "kind_of_order_is_decided_in_this_method": false}, "notes_on_the_results": {"notes": ["With 2% less and more volume (steps of 0.02 in ln V), and the shape and atoms relaxed, in the same magnetic order, the pressure changes by +3.30 and −2.91 GPa, which is a bulk modulus of 155 GPa. Each 1% of volume changes a by 0.44% and c by 0.12%.", "The moments are too weak for a slope, at 0.024 μB per atom. From the squeezed cell to the stretched one, the integral of the spin density's size is 0.000, 0.024 and 0.045 μB per atom.", "The remaining notes are on the crystal's structure and ground state.", "The magnetic order is undecided, since the lowest states are too close to rank with confidence. Only some starts reach its moments, and DFT often gives such a metal moments that the real one lacks, so this one's may not be real."]}, "run_times": {"this_property": ["r²SCAN relaxation in a fixed cell, 12 runs (18 atoms, 320 k-points, spin-polarised): from 44 s (1 step) to 2.8 min (3 steps) on 16 vCPUs, summing to 16 min."]}}